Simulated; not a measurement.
{"series": "Cu(Cp)* → Cu* + (Cp)* (Cp is cyclopentadienyl, C5H5), on the clean faces of conductors", "what_changes": "the face", "about": "These values are gathered from the members' own records, and the series may have further members that aren't given here. A pair of members is compared in the methods that have both. The methods disagree on it if two put it in opposite orders, each by more than any stated margin, and it's otherwise too close to tell if one is within that margin. Signs are counted likewise. A percentage is null where the mean size is within the margin. Agreement between methods doesn't show that they're right.", "quantities": [{"quantity": "the reaction's energy, in eV", "methods_and_checks": ["Plane-wave PAW DFT. rev-vdW-DF2 made the structures and vibrations, from starts that learned potentials proposed, and r²SCAN+rVV10, optB88-vdW and RPBE are single points on those structures. optB88-vdW is close kin to rev-vdW-DF2, so their agreement shows little, and RPBE has no dispersion, so it binds large fragments too weakly. A star marks what is adsorbed. Each fragment is alone in its cell on a clean face, where a film that grows is crowded and rough. Energies are electronic, with no zero-point energy unless they say so. Against 9 binding energies of H, O and small molecules on Ru, Rh and Ir, derived from measurements, the mean absolute error was 0.33 eV (29% of the mean size) in rev-vdW-DF2, 0.49 (43%) in r²SCAN+rVV10, 0.33 (29%) in optB88-vdW and 0.29 (25%) in RPBE. In rev-vdW-DF2, all of them were too strong. RPBE's error is mostly that of NH₃ and two alkanes, which it binds too weakly or not at all. In rev-vdW-DF2, 7 differences between them of over 0.2 eV (0.61 on average) were 25% off, and 100% had the right sign. So rev-vdW-DF2 missed our pass mark (0.2 eV and 25%, with differences under 50% off and 85% right in sign). Trends between faces are barely tested. No measured case had a halogen, a precursor or a large ligand, or was on Mo or a compound. In all 26 whole reactions that were checked against tabulated enthalpies (of metal halides, carbonyls and RuO₄), all four methods put the way from the gaseous precursor to the film too far uphill, by a mean 1.6 to 1.9 eV a molecule (47% to 57% of the mean size). Their spread doesn't show this error, and how it's shared among the steps is unknown."], "members": [{"member": "Cu(111)", "rev-vdW-DF2": 0.18, "r²SCAN+rVV10": 0.16, "optB88-vdW": 0.21, "RPBE": 0.76}, {"member": "η₂-CuAl(001)", "rev-vdW-DF2": 0.07, "r²SCAN+rVV10": 0.45, "optB88-vdW": -0.06, "RPBE": 0.24}, {"member": "θ-CuAl₂(001)", "note": "Cu* moves distant atoms of the slab by up to 0.63 Å, so its energy may include a change of the face itself.", "rev-vdW-DF2": 0.07, "r²SCAN+rVV10": 0.15, "optB88-vdW": 0.04, "RPBE": 0.34}, {"member": "θ-CuAl₂(101)", "rev-vdW-DF2": 0.09, "r²SCAN+rVV10": 0.15, "optB88-vdW": 0.07, "RPBE": 0.01}], "agreement": {"margin": 0.05, "all methods but RPBE": {"on_each_member's_sign": {"agree": 2, "disagree": 1, "too_close_to_tell": 1}, "on_each_pair's_order": {"agree": 0, "disagree": 3, "too_close_to_tell": 3}}, "all methods": {"on_each_member's_sign": {"agree": 1, "disagree": 1, "too_close_to_tell": 2}, "on_each_pair's_order": {"agree": 0, "disagree": 3, "too_close_to_tell": 3}}, "r²SCAN+rVV10 against rev-vdW-DF2": {"on_each_member's_sign": {"agree": 4, "disagree": 0}, "on_each_pair's_order": {"agree": 0, "disagree": 1, "too_close_to_tell": 5}, "mean_difference": 0.125, "mean_absolute_difference_as_percent_of_the_mean_size": 131.7, "mean_absolute_difference_in_changes_between_members_as_percent_of_their_mean_size": 348.6}, "optB88-vdW against rev-vdW-DF2": {"on_each_member's_sign": {"agree": 2, "disagree": 1, "too_close_to_tell": 1}, "on_each_pair's_order": {"agree": 3, "disagree": 0, "too_close_to_tell": 3}, "mean_difference": -0.0375, "mean_absolute_difference_as_percent_of_the_mean_size": 51.2, "mean_absolute_difference_in_changes_between_members_as_percent_of_their_mean_size": 140.0}, "RPBE against rev-vdW-DF2": {"on_each_member's_sign": {"agree": 3, "disagree": 0, "too_close_to_tell": 1}, "on_each_pair's_order": {"agree": 3, "disagree": 0, "too_close_to_tell": 3}, "mean_difference": 0.235, "mean_absolute_difference_as_percent_of_the_mean_size": 268.3, "mean_absolute_difference_in_changes_between_members_as_percent_of_their_mean_size": 594.3}}}, {"quantity": "the barrier, as the rise from the reactants to the highest of them, the top and the products, in eV", "methods_and_checks": ["Plane-wave PAW DFT. rev-vdW-DF2 made the structures and vibrations, from starts that learned potentials proposed, and r²SCAN+rVV10, optB88-vdW and RPBE are single points on those structures. optB88-vdW is close kin to rev-vdW-DF2, so their agreement shows little, and RPBE has no dispersion, so it binds large fragments too weakly. A star marks what is adsorbed. Each fragment is alone in its cell on a clean face, where a film that grows is crowded and rough. Energies are electronic, with no zero-point energy unless they say so. Against 15 barriers of small molecules on Ru, Rh, Ir and NiAl, derived from measurements (three are those of functionals that match molecular beams, one of them RPBE), the mean absolute error was 0.41 eV (46% of the mean size) in rev-vdW-DF2, 0.50 (55%) in r²SCAN+rVV10, 0.35 (39%) in optB88-vdW and 0.16 (18%) in RPBE. On average rev-vdW-DF2 put the 7 from the gas 0.56 eV (77%) too low, the 5 splittings on the surface 0.29 eV (31%) too low and the 3 recombinations 0.28 eV (22%) too high. In rev-vdW-DF2, 29 differences between them of over 0.2 eV (0.87 on average) were 58% off, and 86% had the right sign. So rev-vdW-DF2 missed our pass mark (0.2 eV and 25%, with differences under 50% off and 85% right in sign). RPBE met it. Trends between faces are barely tested. No measured case had a halogen, a precursor or a large ligand, or was on Mo or a silicide. In all 26 whole reactions that were checked against tabulated enthalpies (of metal halides, carbonyls and RuO₄), all four methods put the way from the gaseous precursor to the film too far uphill, by a mean 1.6 to 1.9 eV a molecule (47% to 57% of the mean size). Their spread doesn't show this error, and how it's shared among the steps is unknown."], "members": [{"member": "Cu(111)", "rev-vdW-DF2": 0.52, "r²SCAN+rVV10": 0.5, "optB88-vdW": 0.52, "RPBE": 1.09}, {"member": "η₂-CuAl(001)", "rev-vdW-DF2": 0.45, "r²SCAN+rVV10": 0.76, "optB88-vdW": 0.34, "RPBE": 0.64}, {"member": "θ-CuAl₂(001)", "note": "Cu* moves distant atoms of the slab by up to 0.63 Å, so its energy may include a change of the face itself. On a rigid slab the saddle has no imaginary mode, so its lowest one is left out of the rates. The top moves an atom of the slab by 0.81 Å, so it doesn't simply lie on the face as that was cut.", "rev-vdW-DF2": 0.39, "r²SCAN+rVV10": 0.45, "optB88-vdW": 0.37, "RPBE": 0.62}, {"member": "θ-CuAl₂(101)", "note": "On a rigid slab the saddle has no imaginary mode, so its lowest one is left out of the rates. The top moves an atom of the slab by 0.78 Å, so it doesn't simply lie on the face as that was cut.", "rev-vdW-DF2": 0.26, "r²SCAN+rVV10": 0.43, "optB88-vdW": 0.19, "RPBE": 0.04}], "agreement": {"margin": 0.05, "all methods but RPBE": {"on_each_member's_sign": {"agree": 4, "disagree": 0}, "on_each_pair's_order": {"agree": 2, "disagree": 1, "too_close_to_tell": 3}}, "all methods": {"on_each_member's_sign": {"agree": 3, "disagree": 0, "too_close_to_tell": 1}, "on_each_pair's_order": {"agree": 2, "disagree": 1, "too_close_to_tell": 3}}, "r²SCAN+rVV10 against rev-vdW-DF2": {"on_each_member's_sign": {"agree": 4, "disagree": 0}, "on_each_pair's_order": {"agree": 3, "disagree": 1, "too_close_to_tell": 2}, "mean_difference": 0.13, "mean_absolute_difference_as_percent_of_the_mean_size": 34.6, "mean_absolute_difference_in_changes_between_members_as_percent_of_their_mean_size": 131.0}, "optB88-vdW against rev-vdW-DF2": {"on_each_member's_sign": {"agree": 4, "disagree": 0}, "on_each_pair's_order": {"agree": 5, "disagree": 0, "too_close_to_tell": 1}, "mean_difference": -0.05, "mean_absolute_difference_as_percent_of_the_mean_size": 12.3, "mean_absolute_difference_in_changes_between_members_as_percent_of_their_mean_size": 45.2}, "RPBE against rev-vdW-DF2": {"on_each_member's_sign": {"agree": 3, "disagree": 0, "too_close_to_tell": 1}, "on_each_pair's_order": {"agree": 5, "disagree": 0, "too_close_to_tell": 1}, "mean_difference": 0.193, "mean_absolute_difference_as_percent_of_the_mean_size": 74.7, "mean_absolute_difference_in_changes_between_members_as_percent_of_their_mean_size": 286.9}}}]}